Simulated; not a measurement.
{"formula": "C2H8AgClN2O4", "space_group": "P2_1/c", "property": "spin–orbit splittings at the band edges", "method": {"name": "r²SCAN with spin–orbit coupling", "program": "dft", "known_error": "In our tests on 11 semiconductors with no atom heavier than tellurium, r²SCAN's split-off energies were typically 5% under the measured ones (in Carrier and Wei, arXiv:cond-mat/0403409), while its gaps are usually too narrow, and its spin splittings have had only one test against measurement (Sakano et al., arXiv:1205.3005)."}, "notes": ["The bands, and so the gap, were made self-consistent with spin–orbit coupling, with no atom moved.", "The crystal has an inversion, which with time reversal keeps every level twofold, so no band's spins are split.", "Coordinates of k are in the reciprocal axes of the conventional cell.", "The remaining notes are on the crystal's structure and ground state.", "r²SCAN+rVV10 puts Cu's and Ag's filled d levels too high, so such a compound's gap is typically 0.6 to 1.1 eV too narrow, and can close."], "structure": {"cell": {"a": 8.41, "b": 9.639, "c": 9.71, "beta": 124.12}, "sites": [["Ag", "4e", 0.1829, 0.0846, 0.1202], ["C", "4e", 0.3488, 0.1659, 0.9166], ["C", "4e", 0.3647, 0.1874, 0.477], ["O", "4e", 0.0525, 0.6518, 0.9652], ["O", "4e", 0.1836, 0.7048, 0.2481], ["O", "4e", 0.3004, 0.6804, 0.6065], ["O", "4e", 0.3696, 0.5813, 0.1742], ["N", "4e", 0.1852, 0.0903, 0.8996], ["N", "4e", 0.2037, 0.0992, 0.3512], ["H", "4e", 0.06, 0.1295, 0.801], ["H", "4e", 0.078, 0.1367, 0.3296], ["H", "4e", 0.1907, 0.5102, 0.3696], ["H", "4e", 0.219, 0.0043, 0.4033], ["H", "4e", 0.336, 0.1652, 0.798], ["H", "4e", 0.371, 0.1875, 0.5928], ["H", "4e", 0.4801, 0.1113, 0.0077], ["H", "4e", 0.4983, 0.1428, 0.5037], ["Cl", "4e", 0.2271, 0.6897, 0.1226]], "relaxed_in": "r²SCAN+rVV10", "starting_structure": "a measured one from the Crystallography Open Database"}, "values": {"r²SCAN_gap_without_the_coupling_eV": 4.04, "r²SCAN_gap_with_the_coupling_eV": 4.02, "valence_top_at": "Γ", "conduction_bottom_at": "zone-boundary point k = (0.5, 0, 0)", "valence_spin_splitting_meV": 0, "valence_spin_splitting_coefficient_α_eV_Å": 0, "conduction_spin_splitting_meV": 0, "conduction_spin_splitting_coefficient_α_eV_Å": 0}, "ground_state": {"method": "r²SCAN+rVV10", "program": "dft", "energy_above_hull_meV_per_atom": 617, "magnetic_order": "none"}, "notes_on_the_results": {"notes": ["Without the coupling, neither edge is a threefold level that lies clear of the other bands, so no split-off energy is given.", "The remaining notes are on the crystal's structure and ground state.", "Its volume ends 7% smaller than in the measured structure from which it began. The calculation leaves out thermal and zero-point expansion."]}, "run_times": {"this_property": ["r²SCAN single point, 2 runs (72 atoms): 11 s (16 k-points) and 21 s (60 k-points) on 16 vCPUs (AMD EPYC).", "r²SCAN single point with band energies, 3 runs (72 atoms, 16 k-points): from 16 s (bands at 10 k-points) to 27 s (bands at 69 k-points) on 16 vCPUs (AMD EPYC), summing to 62 s.", "r²SCAN+SOC single point with band energies (72 atoms, 16 k-points, with a search for the band edges over many further k-points): 45 s on 16 vCPUs (AMD EPYC).", "Together these used 37 vCPU-minutes."]}}